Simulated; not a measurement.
{"formula": "ScAsO4", "space_group": "Cmcm", "property": "orbital make-up of the electronic states", "method": {"name": "r²SCAN, with Löwdin's projections of the states", "program": "our DFT code", "known_error": "In our tests on 61 crystals, our DFT code and VASP agreed within 0.05 eV on a centre and 1 point on a share nine times in ten, but another choice of orbitals often changes a share by 10 to 60% of itself, and typically moves a centre by 0.1 eV, or by 0.3 for an early metal's d and 0.7 for a metal's p."}, "notes": ["Our DFT code projects the states on free atoms' orbitals, made orthogonal by Löwdin's method, and our own script averages over energy, so counts and shares are approximate.", "A shell's centre is the mean energy of the middle 80% of its filled states, over all its element's atoms, and its marks are the means around their 10% and 90% points. Its count includes its share of the bonds, so a formally empty shell has one too.", "What a shell has below the lowest energy that is counted, as in the 2s bands of N, O and F, is left out, so its count can be short.", "Energies are from the valence-band top, and states are counted down to −12 eV, or −17 for As 4s. A shell may have gaps between its marks, so its centre is a mean and needn't be a level. Weight in a distant band can pull a mark far out, and the centre too.", "The shares of the highest filled and the lowest empty state are means over any states that are degenerate with them. Those within 0.3 eV can differ, since a flatter band nearby can outweigh that state.", "The rest of the states lies in shells that aren't named, such as most elements' outer s, or in no orbital, as between the atoms. Most metals' empty p shells aren't projected on, so their neighbours' counts and shares take in part of that weight.", "The d shell of Sc is wide enough to take in part of the neighbours' states, so its weight in the filled states can be too high.", "The remaining notes are on the crystal's structure and ground state.", "The gap in r²SCAN is typically 20 to 30% too narrow, by our tests."], "caution": "The crystal's structure or ground state is in some doubt; see the notes after the results.", "structure": {"cell": {"a": 5.533, "b": 8.27, "c": 6.686}, "sites": [["Sc", "4a", 0, 0, 0], ["As", "4c", 0, 0.3527, 0.25], ["O", "8f", 0, 0.2437, 0.0415], ["O", "8g", 0.248, 0.9737, 0.25]], "relaxed_in": "r²SCAN", "starting_structure": "a calculated one from the Alexandria database"}, "values": {"filled_shells": {"Sc 3d": {"electrons_per_atom": 1.1, "centre_eV": -3.16, "lower_mark_eV": -6.1, "upper_mark_eV": -1.1}, "As 4s": {"electrons_per_atom": 0.5, "centre_eV": -8.42, "lower_mark_eV": -8.7, "upper_mark_eV": -7.9}, "As 4p": {"electrons_per_atom": 1.1, "centre_eV": -4.85, "lower_mark_eV": -5.4, "upper_mark_eV": -3.1}, "O 2p": {"electrons_per_atom": 5.0, "centre_eV": -2.52, "lower_mark_eV": -5.7, "upper_mark_eV": -0.7}}, "shares_within_0.3_eV_of_the_valence_band_top_percent": {"O 2p": 96, "Sc 3d": 2, "As 4p": 1, "the rest": 1}, "shares_within_0.3_eV_of_the_conduction_band_bottom_percent": {"Sc 3d": 74, "As 4s": 14, "O 2p": 5, "As 4p": 1, "the rest": 5}, "shares_of_the_highest_filled_state_percent": {"O 2p": 98, "the rest": 2}, "shares_of_the_lowest_empty_state_percent": {"Sc 3d": 73, "As 4s": 16, "O 2p": 4, "As 4p": 1, "the rest": 6}}, "ground_state": {"method": "r²SCAN", "program": "our DFT code", "energy_above_hull_meV_per_atom": 38, "magnetic_order": "none"}, "notes_on_the_results": {"notes": ["The remaining notes are on the crystal's structure and ground state.", "The crystal lies 38 meV per atom above another structure of this formula, one from the Materials Project in space group I4_1/amd."]}, "run_times": {"this_property": ["Our DFT code, r²SCAN single point with density of states (12 atoms, 144 k-points, 1,296-point k-mesh for the density of states): 16 s on 16 vCPUs (AMD EPYC)."]}}